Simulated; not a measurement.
{"material": "amorphous Ge₂₃As₁₈Se₄₁Te₁₈", "nominal_atomic_percent": {"As": 18.0, "Ge": 23.0, "Se": 41.0, "Te": 18.0}, "how_its_cells_were_made": "A learned potential (a NEP) cooled 6 melts of about 100 atoms (starting temperature 1200 K) at 0.7 K/ps, under 0.3 GPa, and another, PET-MAD, annealed them. VASP, in r²SCAN+rVV10 without spin, then relaxed each glass's atoms and volume at 0 K. The melts were cooled under a load, which was chosen to bring six trial glasses near their measured densities. So fast a quench leaves more disorder than a real glass has, and the composition may really crystallise or unmix.", "cells": 6, "density": {"method": "The volume that VASP's r²SCAN+rVV10 gave after the learned potential's quench.", "known_error": "It was about 4% under the measured density in 32 chalcogenide glasses and films.", "g_per_cm3": 4.63}, "thermal_conductivity": {"method": "Calculated by the harmonic theory of Allen and Feldman, in r²SCAN+rVV10 without spin, by our plane-wave PAW DFT code. That relaxed each cell's atoms again at its volume, to 0.003 eV/Å, and found its force constants by perturbation theory, at 300 eV and Γ. They were interpolated to 4×4×4 wavevectors, with the long-ranged forces of the Born charges. A mode's diffusivity sums its couplings to the others by the heat flux, and we gave that sum's delta function a Gaussian's standard deviation of 0.37 to 0.38 meV, which is four spacings of the lower half of the modes. The modes have Bose–Einstein statistics, and the structure is frozen at every temperature. Anharmonicity, the long free paths of sound waves, any electrons' heat and a film's interfaces are left out.", "known_error": "It usually reads low, and it failed its check on changes. For about 35 chalcogenide glasses and films at room temperature, it gave a median of about 0.75 of the measured value, and 0.6 to 1.15 for eight in ten. Most bulk selenides read about 0.7, as did Ge₂Sb₂Te₅, the best-measured film, while one laboratory's films and two Te-rich glasses mostly read high. It followed the changes among bulk Ge–Ga–Se glasses, but among like tellurides it did worse than assuming none. Other temperatures are unchecked, and many such glasses soften or crystallise below 600 K.", "numerical_tests": "In tests on about ten chalcogenide cells, another k-point moved the value at 300 K by up to 4%, and the recommended 500 eV by about 1% at most. Leaving out the Born charges' forces lowered it by 2 to 6%. VASP's force constants, with our own sum, gave 7% more in one cell. Twice the atoms moved GeSe₂'s by −1 ± 3%.", "at_300_k_w_per_m_k": 0.137, "its_standard_error_over_the_cells": 0.004, "by_cell_at_300_k_w_per_m_k": {"1": 0.123, "2": 0.13, "3": 0.143, "4": 0.146, "5": 0.134, "6": 0.143}, "thermal_diffusivity_at_300_k_mm2_per_s": 0.106, "by_temperature_w_per_m_k": {"100 K": 0.125, "150 K": 0.131, "200 K": 0.134, "250 K": 0.136, "300 K": 0.137, "400 K": 0.137, "500 K": 0.138, "600 K": 0.138}}, "minimum_thermal_conductivity": {"method": "Cahill and Pohl's formula, for comparison, with the speeds of sound from Voigt's averages of VASP's r²SCAN+rVV10 elastic constants. For those a learned potential proposed how the ions follow a strain.", "known_error": "It reads high. For about 35 chalcogenides, the value at 300 K was a median 1.3 times the measured one, and 1.1 to 2.1 for eight in ten. Such cells' Young's moduli average about 14% under the measured ones, so the speeds are probably a little low.", "longitudinal_and_transverse_speeds_km_per_s": [2.29, 1.25], "at_300_k_w_per_m_k": 0.27, "at_high_temperature_w_per_m_k": 0.27}, "thermodynamics": {"method": "Our harmonic sums over the same r²SCAN+rVV10 modes of our DFT code, at constant volume.", "known_error": "They weren't checked against measurements. They leave out anharmonicity, expansion, the glass transition and the configurational entropy.", "heat_capacity_j_per_g_k": {"100 K": 0.205, "150 K": 0.243, "200 K": 0.262, "250 K": 0.272, "300 K": 0.277, "400 K": 0.283, "500 K": 0.286, "600 K": 0.288}, "vibrational_entropy_at_300_k_j_per_k_and_mole_of_atoms": 41.8, "zero_point_energy_mev_per_atom": 26.0}, "vibrations": {"method": "Our sums over the same harmonic r²SCAN+rVV10 modes and Allen–Feldman diffusivities of our DFT code, with the cells pooled. A participation ratio is 1 where all atoms share a mode's energy equally.", "known_error": "They weren't checked against measurements. In four cells of various glasses, VASP's wavenumbers agreed within about 5 cm⁻¹ (root mean square). So small a cell describes the lowest band poorly, and overstates a localised mode's participation ratio.", "columns": ["per cent of the modes", "their mean diffusivity in mm²/s", "per cent of the conductivity at 300 K", "their mean participation ratio at Γ", "per cent of the infrared intensity at Γ, by the Born charges of every cell"], "by_wavenumber_per_cm": {"0 to 20": [2.6, 0.447, 11.3, 0.35, 0.2], "20 to 40": [9.0, 0.28, 24.9, 0.41, 0.9], "40 to 60": [11.0, 0.2, 21.7, 0.43, 1.7], "60 to 80": [11.7, 0.151, 17.3, 0.43, 2.8], "80 to 100": [10.5, 0.105, 10.7, 0.41, 3.7], "100 to 120": [7.1, 0.073, 5.0, 0.35, 3.5], "120 to 140": [4.3, 0.03, 1.2, 0.19, 2.5], "140 to 160": [2.9, 0.017, 0.5, 0.11, 3.9], "160 to 180": [4.2, 0.015, 0.6, 0.1, 5.8], "180 to 200": [5.6, 0.017, 0.9, 0.11, 8.0], "200 to 220": [5.8, 0.019, 1.0, 0.11, 8.5], "220 to 240": [6.7, 0.024, 1.4, 0.13, 18.0], "240 to 260": [6.8, 0.028, 1.7, 0.15, 17.3], "260 to 280": [5.7, 0.022, 1.1, 0.12, 10.9], "280 to 300": [4.3, 0.016, 0.6, 0.1, 8.4], "300 to 320": [1.9, 0.009, 0.1, 0.06, 3.7]}}, "dielectric_response": {"method": "Perturbation theory in r²SCAN+rVV10 by our DFT code, on one shifted k-point, with the ions' part from the harmonic modes at Γ. One soft mode can dominate that part in a cell, so these are medians over every cell.", "known_error": "These weren't checked against measurements, and defect levels in a quenched cell's gap can inflate them. In 99 chalcogenide cells the electronic constant was a median 6% above that of a method in VASP, and the static one 9%. In cells 4 and 5, the program warned that the k-points may be too few for this response.", "electronic_dielectric_constant": 9.21, "static_dielectric_constant": 13.5, "mean_born_charges_e": {"As": 0.93, "Ge": 2.31, "Se": -1.45, "Te": -0.62}}, "run_times": ["r²SCAN+rVV10 relaxation, perturbation theory with a field and Allen–Feldman sums in our DFT code, 6 runs (100 atoms): 1,041 to 1,254 s each on 16 vCPUs (AMD EPYC)."]}